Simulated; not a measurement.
{"capacitor": "A film of tetragonal (P4mm) PbZr₀.₅Ti₀.₅O₃ (001), 17 cation planes thick, ending in PbO, at the polar bulk's lattice, between VN(001) electrodes", "model": "It's a periodic stack at 0 K, which starts as one domain with abrupt, coherent interfaces, though the search may move their outermost anions. One slab of the electrode joins the film's top to the next image's bottom, which shorts the capacitor. The cell's area is 31.8 Å², each plane has 2 of the film's cations, and the electrodes are strained onto it. The alloy is one ordered arrangement, with the same composition in every layer, so its gap can differ from a random alloy's. All but three planes at each face of the film move sideways as one, so in its middle the octahedra can't tilt, nor the film polarise in its plane. Each electrode is centred on the fourfold axis of a simple perovskite's cell, and the stack is held to whatever symmetry it has.", "method": "Plane-wave PAW DFT in VASP 6.6.1 at 520 eV, with 3 irreducible k-points, Gaussian smearing of 0.15 eV and no spin. For each face the learned potential PET-MAD proposed structures, from the registries that keep a simple perovskite's fourfold axis, at one orientation of the electrode. The whole stack's atoms and its third cell vector were then relaxed in r²SCAN+rVV10, with PET-MAD proposing the steps. Every other method is a single point on that structure. A barrier is the distance from the Fermi level to the film's band edge, extrapolated to its outermost cations along the straight line of the electrostatic potential at its middle's atoms, whose slope is the field. In a polar (001) fluorite that line is fitted with a tail from each face, which falls to 31% a plane, so its field is the one that the middle would have without the faces' distortions. r²SCAN+rVV10's edges are those of a crystal that repeats the film's middle, on a Γ-centred mesh and without spin–orbit coupling. Each other method's edges are those, moved by its difference from r²SCAN+rVV10 in the bulk. r²SCAN+rVV10, PBEsol, LDA and RPBE, whose gaps are too small, are each self-consistent in the whole stack. The values with HSE06's edges keep r²SCAN+rVV10's potential and Fermi level in the stack. HSE06's shift of the bulk's edges is calculated with the PAW file Pb_d, and everything else with Pb_d_GW. The polarisation is the Berry phase of the crystal that repeats the middle, and the displacement field adds the electrons' response to the film's field, by PBEsol's optical permittivity. A layer's offset is null where it lacks a fifth or more of the bulk's anions. A contact is a pair within 1.2 times the sum of its covalent radii, and isn't a bond where anions lie between two metals.", "known_errors": "These ideal interfaces miss our marks against measured ones, which are rough, oxidised and full of defects. Our 52 barriers with HSE06's edges are a mean of 0.6 eV (28%) off, counting three that we couldn't calculate as wholly wrong, and their changes between electrodes 0.47 eV (94%), with 71% of signs right. In GaN the Fermi level always came out too near the valence band, by up to 1.2 eV. In our own tests, HSE06 in the whole stack differed from its edges alone by a mean of 0.15 eV, and by up to 0.7 (25%). An electrode twice as thick moved two stacks' barriers by up to 0.07 eV (3%), and Quantum ESPRESSO matched VASP's PBEsol barriers to a mean of 0.01 eV (under 1%). The barriers' changes on switching also miss our mark. Eight are a mean of 0.7 eV (130%) from measured ones, which is worse than guessing no change. SrRuO₃'s screening length on BaTiO₃ is 2.1 and 3.4 times two measured ones. An electrode twice as thick moved two stacks' changes by 0.05 eV (14 and 10%). Faces of nearly the same energy can have very different barriers, and the search can miss a lower one. Between HfO₂, Hf₀.₅Zr₀.₅O₂ and ZrO₂ on one electrode, beyond the usual shift between those films, 30% of the barriers differed by over 0.25 eV (14% of their mean), and the worst by 2.5 eV, which can reverse the change on switching. So such a difference may come from the face that was found, and not from the film or electrode.", "numerical_checks": "The relaxation took 12 DFT points, and left a largest force of 0.033 eV/Å. A single point with spin ended with moments of up to 1.10 µB, on V, and an energy 0.421 eV a cell lower. A finer k-mesh moves PBEsol's barriers by up to 0.069 eV (2.9% of its gap), and the voltage across the film from 0.563 to 0.523 V (by 7%). Spin moves r²SCAN+rVV10's barriers by up to 0.089 eV (3.2% of its gap), and the voltage across the film from 0.760 to 0.679 V (by 11%).", "doubts": ["Some of these results are doubtful; see the notes after them."], "the_film's_bulk": {"lattice": "stress-free", "atoms_in_its_cell": 10, "that_cell's_r²SCAN+rVV10_edges_A": [5.64, 5.64, 4.257], "angles_deg": [90.0, 90.0, 90.0], "gaps_eV": {"r²SCAN+rVV10": 2.8, "PBEsol": 2.39, "LDA": 2.34, "RPBE": 2.49, "TASK": 3.41, "HSE06": 3.51}, "the_polar_phase's_r²SCAN+rVV10_polarisation_across_the_film_uC_per_cm2": 84.5, "its_PBEsol_optical_permittivity": 6.25}, "the_electrodes": {"crystal": "rock-salt VN", "face": "VN(001)", "r²SCAN+rVV10_bulk_a_b_c_A": [4.097, 4.097, 4.097], "principal_strains_to_fit_the_film_percent": [-2.7, -2.7], "atomic_planes": 5, "atoms_in_its_first_plane": {"N": 4, "V": 4}}, "on_switching": {"about": "The downward state is the upward one inverted. Each electrode keeps one registry in both polarities, but its bonding can change. Symmetry holds its faces, which may be at a saddle point. The effective screening length is ε₀ times the barrier's change over the displacement field's, and is negative where that bonding outweighs the imperfect screening.", "either_electrode": {"electron_barrier_with_the_polarisation_pointing_away_less_towards_it_eV": {"the_methods_agree_in_sign": "yes", "PBEsol_on_a_finer_k-mesh": -0.52, "r²SCAN+rVV10_with_spin": -0.68}}}, "polarised_upwards": {"outcome": "It stays polar, with 105% of the bulk's polarisation across its middle.", "between_the_outermost_cation_planes_A": 34.03, "barriers_at_the_bottom_and_top_eV": {"HSE06's edges on r²SCAN+rVV10's line-up": {"for_electrons": [0.91], "for_holes": [3.35, 2.59]}, "r²SCAN+rVV10": {"for_electrons": [0.61], "for_holes": [2.95, 2.19]}, "PBEsol": {"for_electrons": [-0.13, 0.43], "for_holes": [2.52, 1.96]}, "LDA": {"for_electrons": [-0.14, 0.38], "for_holes": [2.47, 1.96]}, "RPBE": {"for_electrons": [-0.13, 0.43], "for_holes": [2.61, 2.05]}, "PBEsol_on_a_finer_k-mesh": {"for_electrons": [-0.06, 0.46], "for_holes": [2.45, 1.93]}, "r²SCAN+rVV10_with_spin": {"for_electrons": [-0.06, 0.62], "for_holes": [2.86, 2.18]}}, "r²SCAN+rVV10_in_the_middle": {"upward_polarisation_of_its_structure_at_no_field_uC_per_cm2": 88.9, "upward_displacement_field_uC_per_cm2": 90.1, "strain_across_the_film_percent": 0.4}, "r²SCAN+rVV10_cation_planes_from_the_bottom": {"height_A": [0.0, 1.91, 4.28, 6.19, 8.56, 10.47, 12.83, 14.74, 17.11, 19.02, 21.39, 23.29, 25.66, 27.57, 29.92, 31.84, 34.03], "cations'_offset_above_their_layer's_anions_A": [0.61, 0.4, 0.52, 0.38, 0.52, 0.38, 0.51, 0.38, 0.51, 0.38, 0.51, 0.38, 0.51, 0.38, 0.49, 0.41, 0.3], "that_offset_in_the_bulk_A": [0.48, 0.36, 0.48, 0.36, 0.48, 0.36, 0.48, 0.36, 0.48, 0.36, 0.48, 0.36, 0.48, 0.36, 0.48, 0.36, 0.48], "states_at_the_Fermi_level_per_eV_and_cation": [0.069, 0.11, 0.0048, 0.053, 0.00059, 0.0092, 7.6e-05, 0.0005, 1.7e-05, 1.5e-05, 1.5e-05, 2.1e-05, 8.4e-05, 0.00056, 0.0029, 0.0061, 0.069], "cations'_mean_Bader_charge_e": [1.31, 2.43, 1.39, 2.45, 1.4, 2.45, 1.4, 2.45, 1.4, 2.45, 1.4, 2.45, 1.4, 2.45, 1.39, 2.45, 0.88]}, "r²SCAN+rVV10_interfaces": {"bottom": {"outermost_cations_to_the_electrode's_first_plane_A": 2.75, "that_plane's_buckling_A": 0.73, "outermost_non-metals'_heights_beyond_those_cations_A": {"O": [0.53, 0.68]}, "contacts_from_the_film_to_the_electrode": [{"pair": "O–V", "per_nm2": 6.3, "shortest_and_mean_A": [1.71, 1.74]}, {"pair": "Pb–V", "per_nm2": 6.3, "shortest_and_mean_A": [3.03, 3.03]}], "Bader_charge_of_the_electrode's_nearer_half_e_per_nm2": 2.92, "outermost_non-metals'_mean_Bader_charges_e": {"O": -1.14}, "search": "Of 8 structures relaxed on PET-MAD, no other was distinct and low enough to try in DFT."}, "top": {"outermost_cations_to_the_electrode's_first_plane_A": 2.71, "that_plane's_buckling_A": 0.29, "outermost_non-metals'_heights_beyond_those_cations_A": {"O": [-0.4, -0.2]}, "contacts_from_the_film_to_the_electrode": [{"pair": "Pb–V", "per_nm2": 6.3, "shortest_and_mean_A": [2.8, 2.8]}], "Bader_charge_of_the_electrode's_nearer_half_e_per_nm2": -0.84, "outermost_non-metals'_mean_Bader_charges_e": {"O": -1.22}, "search": "Of 8 structures relaxed on PET-MAD, no other was distinct and low enough to try in DFT."}}, "r²SCAN+rVV10_structure": {"formula": "O50Pb18Ti8Zr8N20V20", "cell_A": [[5.64, 0.0, 0.0], [0.0, 5.64, 0.0], [-2.82, -2.82, 48.006]], "only_these_atoms_are_printed": "those from 0.7 Å inside the outermost cations' planes to 3.7 Å outside", "atoms_x_y_z_A": "V 0.00 0.00 -3.03; V 2.82 2.82 -3.03; N 1.43 1.39 -2.81; N 4.21 4.25 -2.81; N 4.21 1.39 -2.81; N 1.43 4.25 -2.81; V 0.00 2.82 -2.39; V 2.82 0.00 -2.30; O 0.00 2.82 -0.68; O 2.82 0.00 -0.53; Pb 0.00 0.00 0.00; Pb 2.82 2.82 0.00; O 0.00 2.82 33.64; O 2.82 0.00 33.83; Pb 0.00 0.00 34.03; Pb 2.82 2.82 34.03; N 4.23 4.23 36.62; N 1.41 1.41 36.62; N 1.41 4.23 36.62; N 4.23 1.41 36.62; V 0.00 0.00 36.83; V 2.82 2.82 36.83; V 2.82 0.00 36.88; V 0.00 2.82 36.91"}}, "notes_on_the_results": {"doubts": ["In this stack, in r²SCAN+rVV10 a band edge at a face is past the Fermi level, so carriers have spilled into the film. "]}, "run_times": ["r²SCAN+rVV10 relaxation of the film's bulk crystal in VASP (10 atoms): 1,257 s on 32 vCPUs (AMD EPYC).", "r²SCAN+rVV10, PBEsol, LDA, RPBE, TASK band edges of the film's bulk crystal in VASP (10 atoms): 85 s on 32 vCPUs (Intel Xeon).", "r²SCAN+rVV10, HSE06 band edges of the film's bulk crystal in VASP (10 atoms): 693 s on 32 vCPUs (Intel Xeon).", "r²SCAN+rVV10 Berry phases and PBEsol optical permittivity of the film's bulk crystal in VASP (10 atoms): 936 s on 32 vCPUs (AMD EPYC).", "r²SCAN+rVV10 relaxation of an electrode's bulk crystal in VASP (8 atoms): 736 s on 16 vCPUs (AMD EPYC).", "search for an interface's structure with the learned potential PET-MAD, 2 runs (74 atoms): 38 to 173 s each on 8 vCPUs (AMD EPYC).", "first relaxation of a capacitor with the learned potential PET-MAD (124 atoms): 16 s on 8 vCPUs (Intel Xeon).", "r²SCAN+rVV10 relaxation of a capacitor in VASP, with steps from PET-MAD, 2 runs (124 atoms): 2,406 to 6,454 s each on 32 vCPUs (AMD EPYC, Intel Xeon).", "r²SCAN+rVV10 single point of a capacitor in VASP, with Bader charges by critic2 (124 atoms): 1,619 s on 32 vCPUs (AMD EPYC).", "PBEsol, LDA, RPBE single points of a capacitor in VASP (124 atoms): 1,613 s on 32 vCPUs (AMD EPYC).", "PBEsol single point of a capacitor in VASP (124 atoms): 1,613 s on 32 vCPUs (AMD EPYC).", "r²SCAN+rVV10 single point of a capacitor with spin in VASP (124 atoms): 4,654 s on 32 vCPUs (AMD EPYC).", "single points of a capacitor in VASP, with no result: 1,273 s on 32 vCPUs (Intel Xeon).", "r²SCAN+rVV10 band edges and Berry phase of a crystal that repeats the film's middle in VASP (10 atoms): 79 s on 32 vCPUs (Intel Xeon)."]}